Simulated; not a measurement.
{"formula": "Pt5InAs", "space_group": "P4/mmm", "property": "phonon-limited electrical resistivity", "method": {"name": "Harmonic phonons and their coupling to the electrons by linear response in PBEsol, with spin–orbit coupling, and then the Boltzmann equation, whose result our own script scales to the converged plasma energy", "program": "dft", "known_error": "In our tests on 16 heavy metals it gave 0.6 to 1.3 times the measured resistivities, and typically 0.85 times."}, "notes": ["The mesh of phonons stands for a supercell 12 Å wide. The electrons' smearing of 0.4 eV, with which the phonons were calculated, can hide a weak charge-density wave. For the sums over the Fermi surface, the phonons and their coupling were interpolated onto a much denser mesh.", "The resistivity that is given without an axis is the inverse of the conductivity's mean over directions, the mean free path is a mean too, and the plasma energy a root mean square.", "The mean free path isn't scaled to the converged plasma energy, and its convergence with the mesh for the Fermi surface wasn't checked. With an eighth of the points on the mesh for the Fermi surface, the resistivity comes out within 1%, and the wire's differs by under 1%. The full mesh's density of states is within 3% of the converged one. The phonons' own mesh wasn't refined. At q = (0.5, 0, 0), q = (0.5, 0, 0.5), q = (0.5, 0.5, 0) and q = (0.5, 0.5, 0.5) in the reciprocal axes of the cell that is given, where a distortion would double the primitive cell, the phonons are merely interpolated, so an instability there could be missed.", "In our tests on 19 superconductors, which were without spin–orbit coupling, λ in PBEsol missed the value inferred from experiment by a factor of 1.4 on average.", "It's in PBEsol since we don't run r²SCAN's linear response with spin–orbit coupling."], "caution": "Some of these results are doubtful; see the notes after them.", "structure": {"cell": {"a": 4.021, "c": 7.105}, "sites": [["Pt", "1a", 0, 0, 0], ["Pt", "4i", 0, 0.5, 0.2858], ["In", "1c", 0.5, 0.5, 0], ["As", "1b", 0, 0, 0.5]], "relaxed_in": "r²SCAN", "starting_structure": "a calculated one from the Materials Project"}, "values": {"resistivity_300K_microohm_cm": 16, "resistivity_by_axis_300K_microohm_cm": {"a": 20, "c": 12}, "resistivity_rise_300K_percent_per_K": 0.35, "resistivity_77K_microohm_cm": 3.3, "resistivity_of_8nm_wire_along_best_of_three_axes_300K_microohm_cm": 46, "current_weighted_mean_free_path_300K_nm": 29, "drude_lifetime_300K_fs": 38, "electronic_thermal_conductivity_by_wiedemann_franz_300K_W_per_m_K": 44, "plasma_energy_eV": 2.8, "plasma_energy_by_axis_eV": {"a": 2.6, "c": 3.2}, "root_mean_square_fermi_speed_1e6_m_per_s": 0.63, "states_of_both_spins_at_fermi_level_per_eV_per_atom": 0.12, "electron_phonon_coupling_lambda": 0.1, "transport_electron_phonon_coupling": 0.11, "phonon_energy_below_which_half_of_the_transport_coupling_lies_meV": 10, "phonon_energy_below_which_half_of_the_resistivity_at_77K_lies_meV": 9.6}, "ground_state": {"method": "r²SCAN", "program": "dft", "energy_above_hull_meV_per_atom": 0, "magnetic_order": "none"}, "notes_on_the_results": {"notes": ["The values aren't for the structure given, but for the one to which it relaxes again in PBEsol without spin–orbit coupling, where its volume is 1.5% smaller.", "The density of states is averaged over much less than 0.1 eV, and a mean over that range differs from it.", "In μΩ cm, the resistivity is 1207 times the transport coupling, λ_tr, over the square of the plasma energy in eV, times 0.98 for how fully 300 K excites the phonons, and times 1.00 for the rest: the current favours the states that scatter least, and the bands change within kT of the Fermi level. The rise with temperature and the value at 77 K are by Ziman's formula, which at 77 K lay 10 to 80% above the full Boltzmann equation in our tests.", "The wire is a square one along c, the best of three directions at right angles, whose walls scatter every electron diffusely. Wires in other directions may differ: in our two tests on cubic metals, they gave up to 7% more in NiAl, and about twice as much in ReO₃."]}, "run_times": {"this_property": ["PBEsol single point, 2 runs (7 atoms): 5 s (72 k-points) and 11 s (720 k-points) on 4 vCPUs (AMD EPYC).", "PBEsol relaxation (7 atoms, 384 k-points, 5 steps): 17 s on 4 vCPUs (AMD EPYC).", "PBEsol+SOC DFPT electron–phonon coupling with its ground state, Boltzmann resistivity and Eliashberg equations (7 atoms, 486 k-points, 18-point q-mesh, 9,216-point fine k- and q-mesh): 21 min on 60 vCPUs (Intel Xeon).", "Together these used 21 vCPU-hours."]}}